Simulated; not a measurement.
{"formula": "Co2Pt3Zn", "space_group": "P4/mmm", "property": "plasma frequency and Fermi velocity", "method": {"name": "r²SCAN", "program": "The DFT code and BoltzTraP2 26.3.1", "known_error": "In our tests on 28 metals, its plasma frequencies missed the measured ones by 13% in the median and were mostly too high, most of all in the magnets Fe and FeSn, at 1.7 and 2.6 times the measured."}, "notes": ["BoltzTraP2 interpolated the bands from 255 irreducible k-points. The sums over the Fermi surface are at 300 K, without spin–orbit coupling. The plasma frequency is Drude's, unscreened. All electrons are taken to have one mean free path λ, which isn't calculated. Correlations that make electrons heavier are left out.", "These are the figures of the magnetic order that is given, and can change much with that order.", "The remaining notes are on the crystal's structure and ground state.", "r²SCAN puts the magnetic metals Cr, Fe and Co too low in energy beside many of their compounds, so one that has been made can seem unstable, most of all where that element is among its competing phases.", "r²SCAN can give a metal moments that are too large, or that the real one lacks, and can choose the wrong order."], "structure": {"cell": {"a": 2.732, "c": 10.969}, "sites": [["Co", "2g", 0, 0, 0.167], ["Pt", "1c", 0.5, 0.5, 0], ["Pt", "2h", 0.5, 0.5, 0.3312], ["Zn", "1b", 0, 0, 0.5]], "relaxed_in": "r²SCAN", "starting_structure": "a calculated one from the Alexandria database"}, "values": {"plasma_frequency_eV": 6.34, "rms_fermi_velocity_1e5_m_per_s": 6.24, "resistivity_times_mean_free_path_1e-16_ohm_m2": 9.24, "lowest_plasma_frequency_eV": 6.06, "highest_plasma_frequency_eV": 6.48, "resistivity_times_mean_free_path_along_best_axis_1e-16_ohm_m2": 8.37, "resistivity_times_mean_free_path_along_worst_axis_1e-16_ohm_m2": 11.7, "spin_polarisation_of_current_percent": 53}, "ground_state": {"method": "r²SCAN", "program": "dft", "energy_above_hull_meV_per_atom": 19, "magnetic_order": "ferromagnetic"}, "notes_on_the_results": {"notes": ["The plasma frequency is 6.48 eV in the ab plane and 6.06 along c, with a root mean square of 6.34.", "The resistivity times λ is 8.37 × 10⁻¹⁶ Ω m² in the ab plane and 11.7 along c, with a harmonic mean of 9.24.", "The mean plasma frequency is 5.55 eV for the majority spin and 3.07 eV for the minority spin, which add in squares. In these sums the two spins have 0.14 and 0.41 states per eV and atom, with root-mean-square velocities of 10.9 and 3.48 × 10⁵ m/s. With one relaxation time, the current's spin polarisation is 53%, in favour of the majority spin."]}, "run_times": {"this_property": ["r²SCAN single point with band energies, 3 runs (6 atoms, 1,296 k-points, spin-polarised): from 13 s (bands at 98 k-points) to 16 s (bands at 320 k-points) on 16 vCPUs (AMD EPYC), summing to 45 s.", "BoltzTraP2, band interpolation and Boltzmann transport, 2 runs (6 atoms, 20 bands): 30 s (98 irreducible k-points) and 35 s (255 irreducible k-points) on 4 vCPUs (AMD EPYC).", "Together these used 16 vCPU-minutes."]}}